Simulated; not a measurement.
{"material": "amorphous SiO₂/largely crystalline HfO₂ with an oxide layer of 75% Lu and 25% Ca", "family": "dipole layers between amorphous silica and largely crystalline hafnia", "design": {"dopant": "Ca", "codopant": "Lu", "share": 75}, "added_cations_1e14_per_cm2": {"Ca": 1.81, "Lu": 5.44}, "method": "Learned potentials made this structure. NEP89 quenched the two films, and PET-MAD relaxed them, and then, with every mass set to 25 u, melted the middle of the stack at 5000 K, held it at 3200 K for 4.5 ps, cooled it to 1400 K in 9 ps and then to 100 K, and relaxed it. r²SCAN at 500 eV (PAW, Γ point, dipole correction) then relaxed it for up to 12 steps, towards 0.12 eV/Å. Atoms tagged 0 stayed where the potentials put them, and those tagged 2 moved as one body. The undoped stacks' and crystalline oxides' values were calculated beforehand in the DFT code, with the same PAW files. A threshold shift is the vacuum step of a blank, which is the same stack with a layer of HfO₂, less this stack's.", "check_against_measurements": "This method missed its check: for six elements, differences between mean shifts were 0.32 V off, where 0.25 was allowed and predicting no change gives 0.44. That supports a large change's direction, and not its size. The other quantities are unchecked. No measured shift was compared for Ca. No measured shift was compared for Lu.", "limits": "There is no silicon channel, gate metal or fixed charge, and the layer was put at the interface by hand. The potentials have no explicit long-range electrostatics. PET-MAD's energies favour large dipoles more than r²SCAN's do, so it probably exaggerates differences between layers. The slab's free faces can set its gap. The melt's height is fixed by an assumed volume for each oxide, which the added thickness mostly repeats.", "note": "This is one small glass. Its step scatters from glass to glass by 0.6 to 1.2 V, depending on the layer, so only the mean of many is a prediction. A state's shares are as the DFT code divides it among the atoms, and another division would give other shares.", "zero_of_the_shifts": "The blank only adds HfO₂ to HfO₂, which should shift nothing, yet its vacuum step lies 0.26 ± 0.05 V from that of the stack with no layer, for an unknown cause. So the zero of these shifts is unsure by about that much, and those from the blank were mostly more negative than the measured ones.", "threshold_shift_of_all_cells_V": {"mean": -0.442, "standard_error": 0.078, "cells": 128, "mean_from_the_stack_with_no_layer": -0.178}, "r2SCAN": {"vacuum_step_hafnia_less_silica_eV": -1.576, "slab_gap_eV": 3.745, "highest_filled_state_shares": {"O": 0.93, "Si": 0.03, "Hf": 0.0, "Lu": 0.04, "Ca": 0.0}, "lowest_empty_state_shares": {"O": 0.52, "Si": 0.01, "Hf": 0.33, "Lu": 0.11, "Ca": 0.02}, "threshold_shift_V": -0.114, "largest_force_left_eV_per_angstrom": 0.112, "dopants": {"Ca": {"effective_coordination_number": 4.96, "oxygen_bond_angstrom": 2.334, "share_of_its_oxygens_on_Si": 0.4, "share_of_its_oxygens_on_Hf": 0.7}, "Lu": {"effective_coordination_number": 4.77, "oxygen_bond_angstrom": 2.166, "share_of_its_oxygens_on_Si": 0.5, "share_of_its_oxygens_on_Hf": 0.69}}, "Si_O_Si_bridges": 39, "oxygens_on_one_Si": 18, "O_O_bonds": 0}, "structure_from_the_learned_potentials": {"cell_angstrom": [10.5, 10.5, 29.0], "elements": "O O O O O O O O O Si O O Si Si O Si Si Si O O O O O O O Si O O O O O Si O O O O O O O O O O Si Si Si O Si O O O Si O O O Si Si O O Si Si Si O Si O Si Si O O Si O Si Si O Hf O O O O O O O Hf Hf O O O Hf Hf O Hf O O O Hf Hf O Hf O O O Hf O O O O O O Hf O O O O Hf O O Hf O Hf Hf O O O O Hf O Hf O O O O O Hf O Hf Hf O Hf Hf O Hf O Hf O O O O Lu O O O O O Lu O Lu O Ca O Lu Lu O Ca Lu", "tags": "1001000100101011101011011101100011011110001100100000001011101111101100002221211212211121211222111111121212112122211111221221121112222212212221221111111111111111111", "positions_angstrom": [[2.692, 2.024, 10.689], [7.977, 2.748, 6.9], [0.426, 9.484, 7.482], [2.517, 9.942, 10.059], [2.584, 2.646, 5.773], [4.185, 0.449, 6.234], [9.515, 9.741, 5.296], [1.581, 5.82, 9.922], [2.039, 4.202, 7.799], [7.746, 1.691, 8.096], [0.624, 0.062, 12.469], [6.371, 1.012, 7.639], [2.106, 0.985, 9.595], [0.568, 9.525, 5.856], [0.083, 2.077, 16.322], [5.246, 4.814, 9.594], [1.71, 6.283, 11.494], [9.56, 9.828, 8.27], [7.073, 9.804, 9.942], [1.297, 8.131, 5.359], [8.237, 6.145, 10.25], [4.981, 0.769, 9.865], [8.597, 4.931, 5.659], [8.171, 8.784, 12.019], [7.281, 2.188, 9.566], [9.399, 2.282, 17.385], [0.085, 3.268, 6.271], [7.995, 3.919, 11.593], [5.743, 5.536, 11.012], [8.351, 9.051, 7.515], [9.152, 0.88, 8.1], [5.559, 10.349, 6.892], [6.052, 1.944, 11.898], [1.356, 7.261, 14.938], [2.138, 6.81, 7.534], [0.503, 1.111, 9.932], [9.582, 9.26, 9.783], [6.983, 3.021, 14.192], [9.378, 3.749, 18.076], [9.245, 4.48, 8.243], [2.243, 1.184, 7.925], [7.773, 6.522, 7.61], [7.394, 5.368, 11.428], [3.231, 9.11, 11.26], [9.147, 3.828, 6.734], [1.614, 5.299, 5.476], [5.668, 2.514, 13.36], [8.038, 7.598, 5.273], [1.598, 0.23, 5.523], [6.657, 4.666, 8.87], [1.607, 3.85, 6.281], [4.051, 5.562, 8.792], [10.165, 6.702, 6.639], [6.602, 9.758, 5.752], [5.835, 2.063, 10.306], [1.216, 6.734, 6.199], [0.409, 6.68, 12.408], [7.405, 5.998, 12.907], [5.498, 9.752, 9.647], [2.69, 1.112, 6.356], [0.123, 6.568, 14.053], [2.476, 5.07, 12.256], [8.429, 9.778, 10.8], [4.761, 8.794, 10.707], [10.45, 1.121, 11.465], [8.066, 5.465, 8.79], [4.853, 3.313, 9.972], [8.856, 0.746, 11.334], [8.619, 6.443, 6.237], [5.19, 9.317, 8.124], [2.451, 5.576, 8.547], [8.099, 9.102, 5.903], [5.575, 3.909, 21.91], [4.106, 7.41, 23.297], [2.81, 2.163, 23.672], [4.367, 2.175, 16.754], [5.252, 9.159, 23.722], [9.538, 1.196, 18.593], [6.547, 4.278, 18.124], [8.105, 3.911, 21.72], [1.757, 9.011, 20.089], [6.692, 5.659, 22.2], [1.441, 2.162, 22.197], [10.24, 5.023, 14.333], [2.018, 0.227, 17.397], [1.768, 7.49, 17.801], [1.442, 9.161, 22.195], [7.476, 7.894, 13.53], [0.003, 2.159, 23.724], [5.551, 9.162, 17.651], [9.21, 7.213, 17.823], [2.811, 9.164, 23.67], [2.809, 5.665, 23.671], [4.105, 0.409, 23.3], [8.112, 4.222, 19.601], [5.761, 0.415, 18.657], [2.663, 3.832, 19.577], [7.245, 2.237, 19.872], [8.967, 1.426, 14.171], [4.325, 2.822, 19.562], [5.684, 6.091, 18.462], [2.855, 7.411, 21.712], [9.562, 9.423, 19.666], [5.25, 5.659, 23.722], [1.965, 3.702, 17.677], [8.06, 5.662, 23.676], [7.589, 9.876, 17.449], [5.625, 2.386, 18.265], [0.325, 3.912, 21.91], [3.342, 9.822, 12.698], [0.326, 7.412, 21.909], [0.004, 9.161, 23.722], [9.356, 7.411, 23.302], [7.041, 8.909, 19.965], [1.492, 2.219, 20.066], [2.377, 2.074, 16.579], [7.189, 9.547, 14.84], [7.36, 1.118, 15.145], [4.104, 3.909, 23.3], [8.105, 0.411, 21.718], [6.88, 5.908, 20.038], [8.062, 2.163, 23.677], [8.107, 7.41, 21.718], [1.928, 8.706, 16.328], [1.641, 5.66, 20.043], [6.693, 2.161, 22.202], [7.836, 2.046, 16.846], [2.166, 1.924, 14.586], [3.876, 5.534, 18.911], [2.855, 0.411, 21.714], [5.577, 0.411, 21.91], [9.358, 0.41, 23.301], [0.327, 0.411, 21.906], [1.44, 5.663, 22.196], [2.76, 7.346, 19.592], [5.252, 2.16, 23.727], [6.693, 9.161, 22.2], [7.864, 0.204, 19.398], [5.579, 7.41, 21.909], [9.355, 3.91, 23.304], [8.061, 9.163, 23.675], [8.729, 7.615, 19.732], [2.853, 3.911, 21.716], [0.002, 5.661, 23.725], [9.428, 5.677, 19.892], [6.387, 7.397, 17.109], [9.023, 3.55, 13.352], [9.246, 7.452, 14.488], [4.017, 9.168, 16.162], [4.442, 3.527, 13.297], [0.174, 2.569, 12.27], [5.48, 1.112, 14.244], [8.836, 8.578, 16.363], [2.705, 7.573, 11.508], [0.897, 0.286, 19.327], [4.578, 8.007, 18.932], [0.299, 5.543, 17.963], [5.484, 7.77, 13.618], [4.727, 9.614, 14.175], [2.422, 2.928, 12.519], [0.174, 9.563, 15.844], [4.514, 5.851, 12.922], [0.403, 0.694, 14.426]]}, "structure_after_r2SCAN": {"cell_angstrom": [10.5, 10.5, 29.0], "elements": "O O O O O O O O O Si O O Si Si O Si Si Si O O O O O O O Si O O O O O Si O O O O O O O O O O Si Si Si O Si O O O Si O O O Si Si O O Si Si Si O Si O Si Si O O Si O Si Si O Hf O O O O O O O Hf Hf O O O Hf Hf O Hf O O O Hf Hf O Hf O O O Hf O O O O O O Hf O O O O Hf O O Hf O Hf Hf O O O O Hf O Hf O O O O O Hf O Hf Hf O Hf Hf O Hf O Hf O O O O Lu O O O O O Lu O Lu O Ca O Lu Lu O Ca Lu", "tags": "1001000100101011101011011101100011011110001100100000001011101111101100002221211212211121211222111111121212112122211111221221121112222212212221221111111111111111111", "positions_angstrom": [[2.712, 1.997, 10.659], [7.977, 2.748, 6.9], [0.426, 9.484, 7.482], [2.528, 9.917, 10.013], [2.584, 2.646, 5.773], [4.185, 0.449, 6.234], [9.515, 9.741, 5.296], [1.584, 5.783, 9.92], [2.039, 4.202, 7.799], [7.746, 1.691, 8.096], [0.594, -0.115, 12.43], [6.371, 1.012, 7.639], [2.106, 0.96, 9.58], [0.568, 9.525, 5.856], [0.209, 2.167, 16.149], [5.242, 4.787, 9.584], [1.738, 6.25, 11.48], [9.56, 9.828, 8.27], [7.087, 9.749, 9.933], [1.297, 8.131, 5.359], [8.24, 6.105, 10.268], [5.014, 0.734, 9.914], [8.597, 4.931, 5.659], [8.183, 8.683, 11.977], [7.293, 2.18, 9.57], [9.551, 2.364, 17.242], [0.085, 3.268, 6.271], [8.128, 3.864, 11.61], [5.776, 5.418, 11.035], [8.351, 9.051, 7.515], [9.152, 0.88, 8.1], [5.559, 10.349, 6.892], [6.076, 1.993, 11.894], [1.4, 7.187, 14.901], [2.138, 6.81, 7.534], [0.51, 1.076, 9.948], [9.6, 9.224, 9.767], [7.049, 2.957, 14.228], [9.576, 3.819, 17.953], [9.245, 4.48, 8.243], [2.243, 1.184, 7.925], [7.773, 6.522, 7.61], [7.439, 5.273, 11.436], [3.225, 9.086, 11.223], [9.147, 3.828, 6.734], [1.614, 5.299, 5.476], [5.738, 2.467, 13.398], [8.038, 7.598, 5.273], [1.598, 0.23, 5.523], [6.657, 4.666, 8.87], [1.607, 3.85, 6.281], [4.051, 5.562, 8.792], [10.165, 6.702, 6.639], [6.602, 9.758, 5.752], [5.845, 2.054, 10.304], [1.216, 6.734, 6.199], [0.425, 6.606, 12.39], [7.403, 5.882, 12.927], [5.511, 9.721, 9.651], [2.69, 1.112, 6.356], [0.162, 6.5, 14.026], [2.536, 5.051, 12.236], [8.441, 9.712, 10.789], [4.758, 8.75, 10.687], [10.46, 1.005, 11.476], [8.066, 5.465, 8.79], [4.849, 3.274, 9.906], [8.857, 0.679, 11.336], [8.619, 6.443, 6.237], [5.19, 9.317, 8.124], [2.451, 5.576, 8.547], [8.099, 9.102, 5.903], [5.786, 3.964, 21.764], [4.316, 7.464, 23.151], [3.021, 2.217, 23.526], [4.549, 2.174, 16.635], [5.463, 9.214, 23.577], [9.734, 1.263, 18.434], [6.731, 4.369, 17.991], [8.316, 3.965, 21.574], [1.952, 9.057, 19.95], [6.903, 5.714, 22.055], [1.652, 2.217, 22.051], [10.298, 4.96, 14.339], [2.157, 0.266, 17.259], [1.936, 7.516, 17.696], [1.653, 9.216, 22.049], [7.49, 7.794, 13.484], [0.214, 2.214, 23.578], [5.689, 9.24, 17.488], [9.37, 7.237, 17.713], [3.022, 9.219, 23.524], [3.02, 5.72, 23.525], [4.316, 0.464, 23.154], [8.312, 4.292, 19.464], [5.958, 0.47, 18.521], [2.88, 3.885, 19.425], [7.446, 2.295, 19.734], [8.983, 1.243, 14.214], [4.563, 2.913, 19.436], [5.906, 6.182, 18.336], [3.066, 7.466, 21.567], [9.768, 9.501, 19.478], [5.461, 5.713, 23.577], [2.179, 3.739, 17.531], [8.271, 5.717, 23.53], [7.735, 10.103, 17.134], [5.831, 2.459, 18.116], [0.536, 3.966, 21.765], [3.355, 9.816, 12.653], [0.537, 7.466, 21.764], [0.215, 9.216, 23.577], [9.567, 7.465, 23.157], [7.276, 8.959, 19.751], [1.707, 2.279, 19.924], [2.554, 2.087, 16.447], [7.171, 9.431, 14.756], [7.409, 0.986, 15.224], [4.315, 3.963, 23.155], [8.316, 0.466, 21.572], [7.092, 5.982, 19.906], [8.273, 2.217, 23.532], [8.318, 7.464, 21.572], [2.03, 8.69, 16.202], [1.857, 5.706, 19.898], [6.904, 2.216, 22.057], [7.97, 2.169, 16.782], [2.319, 1.848, 14.49], [4.104, 5.61, 18.785], [3.066, 0.466, 21.568], [5.788, 0.466, 21.765], [9.569, 0.464, 23.155], [0.538, 0.466, 21.761], [1.652, 5.717, 22.051], [2.967, 7.394, 19.457], [5.463, 2.214, 23.581], [6.904, 9.215, 22.054], [8.06, 0.288, 19.226], [5.79, 7.464, 21.764], [9.566, 3.965, 23.158], [8.272, 9.218, 23.53], [8.979, 7.674, 19.622], [3.064, 3.966, 21.57], [0.214, 5.716, 23.579], [9.643, 5.722, 19.779], [6.618, 7.515, 16.984], [9.067, 3.44, 13.408], [9.285, 7.38, 14.437], [4.108, 9.148, 16.067], [4.491, 3.467, 13.364], [0.234, 2.402, 12.368], [5.569, 1.033, 14.214], [8.906, 8.557, 16.247], [2.677, 7.57, 11.48], [1.089, 0.343, 19.199], [4.775, 8.085, 18.793], [0.498, 5.579, 17.803], [5.496, 7.679, 13.55], [4.801, 9.554, 14.067], [2.49, 2.899, 12.488], [0.271, 9.538, 15.769], [4.587, 5.751, 12.956], [0.493, 0.668, 14.361]]}, "run_times": ["melt and quench of 2 cells with the learned potential PET-MAD, 64 runs (163 atoms): 2,431 to 6,362 s each on 4 vCPUs (AMD EPYC, Intel Xeon).", "r²SCAN relaxation, 128 runs (163 atoms): 152 to 1,458 s each on 16 vCPUs (AMD EPYC, Intel Xeon).", "HSE06 single point, 4 runs (163 atoms): 861 to 1,273 s each on 16 vCPUs (AMD EPYC, Intel Xeon)."]}